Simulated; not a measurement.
{"step": "Ti(N(CH3)2)CpN* → TiCpN* + N(CH3)2*", "abbreviations": {"Cp": "cyclopentadienyl, C5H5"}, "face": "TiN(100)", "about": "Part of a network of reactions for the thermal atomic layer deposition of TiN on itself. The slab was cut from the crystal at rev-vdW-DF2's lattice (a = 4.230 Å), and is 6.4 Å thick, with its lowest 50% of atoms held and N and Ti outermost. In rev-vdW-DF2 it had the lowest surface energy of 6 endings with the film's own formula, of 6 low-index faces that aren't polar, each in its smallest cell. In rev-vdW-DF2's tests of this slab with Cl, CO and an adatom, a finer k-mesh than the energies' moved an energy of adsorption by up to 0.03 eV (1.4%), a wider cell (where the site was the same) by 0.010 eV (0.5%), and more held layers by 0.12 eV (6.2%), where the percentages are of those energies' mean size. Its low work function can bring the program's warning of density in the vacuum, but 7.5 Å more vacuum moved the energies of NH₃, NH₂ and Br by under 0.001 eV (0.1% of their binding). Vibrations are taken on a rigid slab, so by the reduced mass the stretch of a bond to one of its N, other than H's, can be a quarter or more too low.", "method": "Plane-wave PAW DFT in our DFT code. rev-vdW-DF2 made the structures and vibrations, from starts that learned potentials proposed, and r²SCAN+rVV10, optB88-vdW and RPBE are single points on those structures. optB88-vdW is close kin to rev-vdW-DF2, so their agreement shows little, and RPBE has no dispersion, so it binds large fragments too weakly. A star marks what is adsorbed. Each fragment is alone in its cell on a clean face, where a film that grows is crowded and rough. Energies are electronic, with no zero-point energy unless they say so. The slab is Ti60N60, with its lowest 60 atoms held, in a cell of 1.34 nm² by 25 Å, with a dipole correction. Its k-mesh is 2×2 shifted for structures and 2×2 shifted for energies, which are extrapolated from a Gaussian smearing of 0.2 eV. Each energy had a search for lower electronic states. rev-vdW-DF2's also tested for a magnet, and the other methods have spin only where it found one. Wavenumbers are with the slab held still, so by the reduced mass the stretch of a bond to one of its atoms is too low, by up to about half where that atom is much the lighter. Reactants and products are each at their lowest found, and apart, from runs that aren't among those timed here. Atoms count as bonded within 1.22 times the sum of their covalent radii plus 0.1 Å, and hollows of different stacking aren't told apart.", "search": "The learned potential PET-MAD began 18 scans and 40 guesses with the bonds half made, and refined the lowest, which it also tried at 24 other places. Another learned potential climbed from 32 copies of the lowest tops. DFT tried 2 of the lowest paths, and a lower one may exist. Moves between sites and conformers are taken to be faster than the step. One calculator jumped between all these structures, which is the likely cause of any warning on its trajectory's energy.", "known_errors": ["Against 15 barriers of small molecules on Ru, Rh, Ir and NiAl, derived from measurements (three are those of functionals that match molecular beams, one of them RPBE), the mean absolute error was 0.41 eV (46% of the mean size) in rev-vdW-DF2, 0.50 (55%) in r²SCAN+rVV10, 0.35 (39%) in optB88-vdW and 0.16 (18%) in RPBE. On average rev-vdW-DF2 put the 7 from the gas 0.56 eV (77%) too low, the 5 splittings on the surface 0.29 eV (31%) too low and the 3 recombinations 0.28 eV (22%) too high. In rev-vdW-DF2, 29 differences between them of over 0.2 eV (0.87 on average) were 58% off, and 86% had the right sign. So rev-vdW-DF2 missed our pass mark (0.2 eV and 25%, with differences under 50% off and 85% right in sign). RPBE met it. Trends between faces are barely tested. No measured case had a halogen, a precursor or a large ligand, or was on Mo or a silicide.", "In all 26 whole reactions that were checked against tabulated enthalpies (of metal halides, carbonyls and RuO₄), all four methods put the way from the gaseous precursor to the film too far uphill, by a mean 1.6 to 1.9 eV a molecule (47% to 57% of the mean size). Their spread doesn't show this error, and how it's shared among the steps is unknown.", "A random 162 steps were searched again on PET-MAD alone, about three times as hard and from another seed. In rev-vdW-DF2 its top was over 0.1 eV lower (about 14% of a typical barrier) in 24, and that much higher in 11. Only 10 of the lower ones were converged saddles that lead to the products, and those were at most 0.5 eV lower.", "As a test of the program alone, VASP made r²SCAN+rVV10 single points on the same structures for 1099 steps of smaller fragments without spin. Its barriers differed from our DFT code's by a mean 0.004 eV (0.6% of their mean size), and by at most 0.03."], "outcome": "The top is a saddle that was converged on DFT's forces, with a negative curvature along its mode. DFT relaxations from its two sides gave the structures before and after it. Those could stop at 0.05 eV/Å, so either may be a shelf and no true minimum.", "top_above_the_reactants_eV": {"rev-vdW-DF2": 1.75, "r²SCAN+rVV10": 1.82, "optB88-vdW": 1.72, "RPBE": 1.59, "range": "0.23 eV, 13% of their mean size (0.10 eV without RPBE)"}, "reaction_energy_eV": {"rev-vdW-DF2": 1.38, "r²SCAN+rVV10": 1.29, "optB88-vdW": 1.35, "RPBE": 0.89, "range": "0.49 eV, 40% of their mean size (0.09 eV without RPBE)", "signs": "agree"}, "rates": {"about": "By transition-state theory, at kT/h over the highest in free energy of the top and the two sides, with no tunnelling, diffusion or count of equivalent paths. Where two fragments meet, a constant is per site, and is to be multiplied by both coverages. The adsorbate's atoms vibrate harmonically on a rigid slab, with imaginary modes and those under 50 cm⁻¹ raised to that, which understates the entropy of what is loosely bound.", "°C": [200, 300, 400], "forward": {"rev-vdW-DF2_zero_point_change_to_the_top_eV": -0.06, "rev-vdW-DF2_prefactor_over_the_top_at_300_°C_per_s": "1.8e+13", "log10_rate_constant_per_s": {"rev-vdW-DF2": [-4.8, -1.6, 0.7], "r²SCAN+rVV10": [-5.6, -2.3, 0.1], "optB88-vdW": [-4.5, -1.4, 0.8], "RPBE": [-3.1, -0.2, 1.8], "range": [2.5, 2.1, 1.7], "range_without_RPBE": [1.1, 0.9, 0.7]}}, "backward": {"rev-vdW-DF2_zero_point_change_to_the_top_eV": 0.01, "rev-vdW-DF2_prefactor_over_the_top_at_300_°C_per_s": "4.5e+11", "log10_rate_constant_per_s": {"rev-vdW-DF2": [7.6, 8.3, 8.8], "r²SCAN+rVV10": [5.8, 6.8, 7.5], "optB88-vdW": [7.6, 8.3, 8.8], "RPBE": [4.0, 5.3, 6.3], "range": [3.6, 3.0, 2.5], "range_without_RPBE": [1.8, 1.5, 1.3]}}}, "in_rev-vdW-DF2": {"apart": {"Ti(N(CH3)2)CpN*": "Ti to 1 N and 4 Ti; N to 1 Ti (×2)", "TiCpN*": "Ti to 1 N and 4 Ti; N to 1 Ti", "N(CH3)2*": "N to 1 Ti"}, "along_the_path": {"before": {"eV_against_the_top_on_the_structures_mesh": -1.75, "parting_Ti1–N6_Å": 2.1, "bonded": "Ti to 1 N and 4 Ti; N to 1 Ti (×2)"}, "top": {"eV_against_the_top_on_the_structures_mesh": 0.0, "parting_Ti1–N6_Å": 3.19, "bonded": "Ti to 1 N and 4 Ti; N to 1 Ti (×2)"}, "after": {"eV_against_the_top_on_the_structures_mesh": -0.41, "parting_Ti1–N6_Å": 4.69, "bonded": "Ti to 1 N and 4 Ti; N to 1 Ti (×2)"}}, "at_the_top": {"bonds_to_the_slab_Å": {"Ti1–N(s)": [2.05], "Ti1–Ti(s)": [2.76, 2.82, 3.27, 3.41], "N6–Ti(s)": [2.25], "N21–Ti(s)": [1.86]}, "own_bonds_Å": {"C2–N6": 1.46, "N6–C7": 1.47, "Ti1–C11": 2.49, "Ti1–C13": 2.42, "C11–C13": 1.43, "Ti1–C15": 2.37, "C13–C15": 1.42, "Ti1–C17": 2.38, "C15–C17": 1.42, "Ti1–C19": 2.46, "C11–C19": 1.42, "C17–C19": 1.42, "Ti1–N21": 1.76}, "bader_charge_e": -0.76, "bader_charges_e": {"Ti1": 1.6, "C2": 0.32, "N6": -1.09, "C7": 0.32, "C11": -0.2, "C13": -0.17, "C15": -0.13, "C17": -0.16, "C19": -0.14, "N21": -1.2}, "work_function_eV": {"clean": 3.18, "with_it": 3.46}, "d_band_centre_of_the_bonded_atoms_when_clean_eV": 0.79, "largest_move_of_a_slab_atom_Å": 0.37, "wavenumbers_cm-1": "84i 45 76 78 98 117 155 163 190 194 239 242 261 268 293 301 337 373 466 576 599 603 758 762 783 796 826 829 864 883 886 990 997 1006 1037 1048 1066 1101 1105 1111 1165 1236 1341 1349 1366 1382 1400 1412 1417 1427 1431 1442 2833 2835 2879 2884 2963 2966 3038 3121 3125 3136 3153", "structure_Å": "Ti1 0.00 0.00 2.08; C2 3.46 -1.77 2.81; H3 4.53 -1.75 3.12; H4 3.28 -2.71 2.27; H5 2.87 -1.79 3.75; N6 3.12 -0.61 1.98; C7 3.35 0.59 2.80; H8 4.43 0.70 3.04; H9 2.80 0.56 3.76; H10 3.01 1.49 2.27; C11 -1.56 -1.83 2.74; H12 -2.09 -2.56 2.12; C13 -2.08 -0.58 3.19; H14 -3.02 -0.13 2.87; C15 -1.17 -0.04 4.14; H16 -1.27 0.91 4.65; C17 -0.08 -0.95 4.26; H18 0.79 -0.81 4.90; C19 -0.32 -2.05 3.40; H20 0.33 -2.92 3.27; N21 0.53 1.68 2.04; Ti(s) -2.33 1.13 -0.13; Ti(s) 0.64 1.91 0.20; Ti(s) -1.56 -1.86 -0.11; Ti(s) 1.48 -1.08 -0.06; N(s) -0.44 -0.01 0.09; Ti(s) 4.22 -0.38 0.03"}}, "notes": ["Whatever has over nine atoms other than H is in a wider cell than the rest. Each energy is taken against its own cell's clean slab."], "run_times": ["a search for a fragment's poses with the learned potential PET-MAD (141 atoms): 1,207 s on 16 vCPUs (AMD EPYC).", "a search for a step's saddles with the learned potential PET-MAD (141 atoms): 2,213 s on 16 vCPUs (Intel Xeon).", "rev-vdW-DF2 search for a saddle and its ends in our DFT code, with the learned potential PET-MAD choosing the steps (141 atoms): 1,320 s on 16 vCPUs (Intel Xeon).", "rev-vdW-DF2 relaxation of a slab in our DFT code (120 atoms): 53 s on 16 vCPUs (AMD EPYC).", "rev-vdW-DF2 single point on a slab in our DFT code, with a search for lower electronic states, 3 runs (120 to 141 atoms): 85 to 949 s each on 16 vCPUs (AMD EPYC, Intel Xeon).", "r²SCAN+rVV10 single point on a slab in our DFT code, with a search for lower electronic states, 2 runs (120 to 141 atoms): 182 to 297 s each on 16 vCPUs (Intel Xeon).", "optB88-vdW single point on a slab in our DFT code, with a search for lower electronic states, 2 runs (120 to 141 atoms): 58 to 63 s each on 16 vCPUs (AMD EPYC).", "RPBE single point on a slab in our DFT code, with a search for lower electronic states, 2 runs (120 to 141 atoms): 45 to 46 s each on 16 vCPUs (AMD EPYC, Intel Xeon).", "searches for saddles and their ends with a learned potential, and not DFT (141 atoms): 22 s on one shared H100.", "rev-vdW-DF2 force constants of an adsorbate by finite differences in our DFT code, 4 runs (141 atoms): 717 to 5,105 s each on 16 vCPUs (AMD EPYC, Intel Xeon)."]}